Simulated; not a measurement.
{"material": "amorphous Ga₂O₃ on monolayer WSe₂", "family": "amorphous insulators on monolayer channels", "design": {"channel": "WSe2", "host": "Ga", "guest": null, "share": 0.5, "nitrogen": 0}, "what": "one periodic stack of amorphous Ga₂O₃ and monolayer WSe₂, with two interfaces", "formula": "Ga58W12H8O91Se24", "method": "A stack is periodic, with one perfect trigonal prismatic sheet of 12 formula units between the two faces of a film of the insulator. The film was melted and quenched alone by the learned potential PET-MAD, with every mass set to 25 u, and four hydrogens on each face, which extra anions balance (two H₂O in an oxide). Restraints kept it within 21 Å, the anions apart, and each hydrogen on an anion near its face. That potential, with D3's dispersion, laid the sheet on the film and set the stack's height. Then r²SCAN+rVV10 relaxed its atoms for up to about eight steps at Γ, and r²SCAN at one other k-point lined up the sheet and the film's middle by the potentials at their atoms. The insulator's edges are medians over 6 cells of the glass alone, which PET-MAD quenched and r²SCAN relaxed. They are from PBE0 with 1/ε∞ of exact exchange, in one snapshot of PET-MAD's zero-point and 300 K vibrations. The sheet is cut from the 2H crystal, as r²SCAN+rVV10 relaxes that. Its edges are the free sheet's in HSE06, each moved as spin–orbit coupling moves r²SCAN's. The code is our DFT code, but for the crystal, the spin–orbit shifts and the glass's ε∞, which are VASP's.", "check_against_measurements": {"summary": "This method failed its check, against 20 barriers for holes by photoemission on MoS₂ and WS₂ of one or more layers. A change of insulator was 1.31 eV off (root mean square), where 0.5 was allowed and predicting no change gives 1.28. The values were 1.0 eV off, and the worst, one each of TiO₂ and ZnO, 2.5 eV. Three changes of channel on silica were 0.95 eV off, against 0.57. Six conduction edges by internal photoemission were from 0.4 eV too low to 1.4 eV too high. These figures are from before hydrogen was tethered to the anions in the melt. The channel's gap, which the barrier for electrons subtracts, is unchecked, as are the density, the permittivity and the bonds.", "properties": {}}, "caveats": ["The barriers rest on the dipoles of the film's faces, which the potential and the assumed amount of hydrogen set, and the standard errors leave that out. The potential feels no long-range field, and nothing keeps a film unpolarised. So a stack's barriers are for the film's middle, between faces whose own can differ by 2 eV. An insulator that is grown on a sheet may meet it quite differently, and its screening of the sheet's gap isn't included.", "A stack has a gap if r²SCAN gives it over 0.3 eV at its one k-point. The others are averaged in, and the mean is unsound if they are the majority.", "By our own rule, a cell is partly crystallised if its cations' strongest Bragg peak is over half a perfect crystal's. Glassy ones have 0.15 to 0.4 of it, and some lie between.", "The hybrid's gaps of these glasses can miss those of real films by about 2 eV either way. Silica's is 9.9 eV against a measured 8.9 (Afanas'ev and Stesmans, 2000).", "The quick quench leaves defects in some films, such as molecules of water, or silicon with under four anions."], "this_stack": {"electron_barrier_ev": -0.427, "hole_barrier_ev": 3.35, "r2scan_gap_at_one_k_point_ev": 1.507}, "mean_of_all_stacks": {"electron_barrier_ev": -0.771, "hole_barrier_ev": 3.694, "percent_with_a_gap": 100.0}, "partly_crystallised": false, "strongest_bragg_peak_of_the_cations": 0.202, "closest_pair_across_without_hydrogen": {"atoms": "Se–O", "angstrom": 2.96}, "hydrogens_on_no_anion": 0, "oxygens_with_two_or_more_hydrogens": 0, "quench_ps": 15.0, "structure_from_learned_potential": {"lattice_angstrom": [[11.424, 0.0, 0.0], [-5.712, 9.894, 0.0], [0.0, 0.0, 25.657]], "sites_fractional": [["W", 0.155, 0.6458, 0.0695], ["Se", 0.8218, 0.3118, 0.0044], ["Se", 0.8229, 0.3139, 0.134], ["W", 0.3232, 0.9796, 0.0705], ["Se", 0.9891, 0.6467, 0.0042], ["Se", 0.9871, 0.646, 0.1332], ["W", 0.1558, 0.1457, 0.0697], ["Se", 0.8208, 0.8123, 0.0051], ["Se", 0.8216, 0.8116, 0.1345], ["W", 0.3222, 0.4787, 0.0691], ["Se", 0.9872, 0.1435, 0.0055], ["Se", 0.989, 0.146, 0.1346], ["W", 0.4885, 0.8125, 0.07], ["Se", 0.1551, 0.4787, 0.0045], ["Se", 0.1557, 0.4791, 0.1335], ["W", 0.4892, 0.3126, 0.0693], ["Se", 0.1578, 0.9797, 0.0056], ["Se", 0.1548, 0.979, 0.1347], ["W", 0.6544, 0.6451, 0.0696], ["Se", 0.3219, 0.3117, 0.0045], ["Se", 0.3229, 0.3131, 0.1338], ["W", 0.8209, 0.9784, 0.0702], ["Se", 0.4884, 0.6458, 0.0048], ["Se", 0.4879, 0.6451, 0.1345], ["W", 0.6552, 0.146, 0.0698], ["Se", 0.3221, 0.8129, 0.0057], ["Se", 0.3209, 0.8112, 0.1349], ["W", 0.8212, 0.4792, 0.0688], ["Se", 0.4888, 0.1451, 0.0048], ["Se", 0.4897, 0.147, 0.1349], ["W", 0.9883, 0.8129, 0.0692], ["Se", 0.6547, 0.4794, 0.0041], ["Se", 0.6558, 0.4793, 0.1343], ["W", 0.9887, 0.312, 0.0693], ["Se", 0.6552, 0.9791, 0.0051], ["Se", 0.6548, 0.9795, 0.1349], ["Ga", 0.9824, 0.4421, 0.8184], ["O", 0.6394, 0.4971, 0.3276], ["Ga", 0.5478, 0.3469, 0.3699], ["O", 0.3877, 0.2089, 0.342], ["O", 0.0778, 0.4154, 0.5721], ["Ga", 0.8167, 0.7692, 0.6544], ["O", 0.8317, 0.0157, 0.8543], ["O", 0.2665, 0.895, 0.5049], ["O", 0.19, 0.6949, 0.4204], ["Ga", 0.0087, 0.0871, 0.8788], ["O", 0.3016, 0.5454, 0.8796], ["Ga", 0.9854, 0.7284, 0.587], ["O", 0.2167, 0.2461, 0.2544], ["Ga", 0.4289, 0.2671, 0.5882], ["O", 0.2633, 0.5749, 0.5089], ["O", 0.4421, 0.367, 0.66], ["O", 0.2135, 0.3333, 0.7129], ["Ga", 0.5607, 0.7583, 0.7295], ["Ga", 0.9849, 0.5863, 0.7108], ["Ga", 0.0664, 0.3828, 0.375], ["Ga", 0.2813, 0.8084, 0.7468], ["O", 0.7203, 0.0941, 0.6616], ["Ga", 0.6091, 0.0542, 0.721], ["O", 0.6629, 0.5963, 0.6462], ["Ga", 0.1072, 0.6967, 0.3563], ["Ga", 0.1026, 0.4117, 0.4917], ["O", 0.9726, 0.9496, 0.6691], ["Ga", 0.0608, 0.0254, 0.5927], ["O", 0.5483, 0.7856, 0.8898], ["O", 0.4681, 0.6968, 0.3962], ["Ga", 0.5388, 0.8816, 0.4119], ["O", 0.8994, 0.5091, 0.7781], ["Ga", 0.4025, 0.8974, 0.6441], ["O", 0.732, 0.6464, 0.4897], ["O", 0.9771, 0.692, 0.3141], ["O", 0.1909, 0.4454, 0.4268], ["O", 0.7958, 0.9337, 0.4915], ["O", 0.0905, 0.0285, 0.5181], ["O", 0.6903, 0.9984, 0.7735], ["Ga", 0.2324, 0.5162, 0.7385], ["O", 0.1987, 0.8978, 0.3526], ["O", 0.5072, 0.9981, 0.5854], ["Ga", 0.2774, 0.2991, 0.321], ["O", 0.6615, 0.2142, 0.7584], ["Ga", 0.7399, 0.7878, 0.5316], ["O", 0.4536, 0.8246, 0.4744], ["O", 0.8026, 0.2614, 0.5677], ["O", 0.8642, 0.2616, 0.8311], ["O", 0.0115, 0.9431, 0.9058], ["O", 0.3712, 0.4073, 0.8198], ["O", 0.7165, 0.3902, 0.4914], ["O", 0.5747, 0.0453, 0.8616], ["Ga", 0.0319, 0.7332, 0.8235], ["Ga", 0.0119, 0.4788, 0.2686], ["O", 0.074, 0.1579, 0.809], ["O", 0.4776, 0.8554, 0.706], ["O", 0.0095, 0.792, 0.4405], ["O", 0.351, 0.827, 0.8871], ["Ga", 0.7035, 0.1458, 0.3658], ["O", 0.3403, 0.5133, 0.6163], ["O", 0.9571, 0.4376, 0.4795], ["O", 0.0396, 0.6528, 0.536], ["Ga", 0.8426, 0.027, 0.6696], ["O", 0.7352, 0.7385, 0.3822], ["Ga", 0.2615, 0.0552, 0.5018], ["O", 0.2653, 0.0692, 0.429], ["O", 0.1251, 0.5534, 0.6965], ["Ga", 0.4672, 0.4353, 0.7288], ["Ga", 0.5239, 0.577, 0.5994], ["O", 0.4999, 0.0038, 0.3749], ["O", 0.204, 0.0613, 0.7199], ["O", 0.1218, 0.2542, 0.9037], ["Ga", 0.1156, 0.1555, 0.7388], ["O", 0.3891, 0.4695, 0.3383], ["Ga", 0.8219, 0.9241, 0.3659], ["O", 0.248, 0.8501, 0.6813], ["Ga", 0.2705, 0.343, 0.6454], ["Ga", 0.8113, 0.3824, 0.4311], ["Ga", 0.3646, 0.0467, 0.3734], ["Ga", 0.1212, 0.741, 0.4774], ["Ga", 0.88, 0.1243, 0.7926], ["O", 0.8817, 0.7438, 0.8343], ["O", 0.5376, 0.4522, 0.425], ["O", 0.5086, 0.4414, 0.5541], ["O", 0.5957, 0.2883, 0.6121], ["Ga", 0.6789, 0.2068, 0.8304], ["Ga", 0.3166, 0.6354, 0.4407], ["O", 0.9582, 0.7131, 0.6669], ["Ga", 0.6017, 0.459, 0.493], ["Ga", 0.9462, 0.2332, 0.5678], ["O", 0.398, 0.164, 0.8693], ["Ga", 0.8239, 0.6783, 0.4278], ["O", 0.8001, 0.4433, 0.691], ["O", 0.5926, 0.5394, 0.8675], ["O", 0.7133, 0.9925, 0.3903], ["Ga", 0.4944, 0.3466, 0.8362], ["O", 0.4158, 0.1799, 0.5283], ["O", 0.094, 0.257, 0.3398], ["O", 0.6061, 0.7341, 0.7999], ["O", 0.6505, 0.5269, 0.7565], ["O", 0.0156, 0.3161, 0.2472], ["Ga", 0.4764, 0.606, 0.8562], ["O", 0.8377, 0.5409, 0.5877], ["Ga", 0.8658, 0.444, 0.5383], ["Ga", 0.4043, 0.8733, 0.5342], ["O", 0.3227, 0.7567, 0.5919], ["O", 0.48, 0.0792, 0.6812], ["Ga", 0.3755, 0.9803, 0.8534], ["Ga", 0.1113, 0.8962, 0.6789], ["Ga", 0.645, 0.9239, 0.8421], ["Ga", 0.7157, 0.3999, 0.7571], ["O", 0.2313, 0.1986, 0.6038], ["Ga", 0.2504, 0.6658, 0.8559], ["O", 0.6636, 0.3589, 0.8356], ["Ga", 0.5439, 0.5846, 0.3727], ["O", 0.587, 0.7364, 0.5678], ["O", 0.1242, 0.4193, 0.7973], ["O", 0.455, 0.2805, 0.7619], ["O", 0.1317, 0.9094, 0.6042], ["O", 0.118, 0.6197, 0.2271], ["Ga", 0.8162, 0.5369, 0.3224], ["O", 0.718, 0.8398, 0.6882], ["Ga", 0.6502, 0.1609, 0.6092], ["O", 0.9397, 0.0961, 0.6053], ["O", 0.9831, 0.0083, 0.4066], ["Ga", 0.3856, 0.1118, 0.7327], ["O", 0.9431, 0.1331, 0.7254], ["O", 0.0934, 0.752, 0.7565], ["O", 0.0656, 0.6014, 0.8585], ["Ga", 0.2034, 0.36, 0.8477], ["Ga", 0.9425, 0.1634, 0.2941], ["Ga", 0.2407, 0.5753, 0.581], ["O", 0.8333, 0.4134, 0.2814], ["O", 0.8789, 0.9863, 0.3008], ["Ga", 0.968, 0.052, 0.4775], ["O", 0.8821, 0.288, 0.3928], ["Ga", 0.7115, 0.644, 0.8137], ["O", 0.38, 0.9804, 0.7798], ["O", 0.0102, 0.2224, 0.5011], ["O", 0.3043, 0.6847, 0.7848], ["O", 0.847, 0.5428, 0.3979], ["O", 0.6489, 0.2683, 0.3896], ["Ga", 0.7072, 0.4604, 0.637], ["O", 0.8722, 0.8098, 0.582], ["O", 0.1742, 0.8983, 0.8521], ["O", 0.4233, 0.5741, 0.7239], ["Ga", 0.1016, 0.9451, 0.399], ["O", 0.0988, 0.5312, 0.334], ["O", 0.7751, 0.1693, 0.2984], ["H", 0.106, 0.3289, 0.2408], ["H", 0.2836, 0.2511, 0.2303], ["H", 0.7907, 0.2631, 0.2887], ["H", 0.1018, 0.6911, 0.2383], ["H", 0.4709, 0.8036, 0.8979], ["H", 0.1281, 0.9264, 0.8781], ["H", 0.9412, 0.8646, 0.8868], ["H", 0.3135, 0.1478, 0.8841]]}, "structure_after_r2scan": {"lattice_angstrom": [[11.424, 0.0, 0.0], [-5.712, 9.894, 0.0], [0.0, 0.0, 25.657]], "sites_fractional": [["W", 0.1564, 0.6218, 0.0654], ["Se", 0.8233, 0.2882, 0.9995], ["Se", 0.8247, 0.2906, 0.1302], ["W", 0.3246, 0.9552, 0.0661], ["Se", 0.9907, 0.6226, 0.9994], ["Se", 0.9882, 0.6222, 0.1291], ["W", 0.1576, 0.1218, 0.0648], ["Se", 0.8227, 0.7887, 0.9995], ["Se", 0.8233, 0.7879, 0.13], ["W", 0.3231, 0.4552, 0.0645], ["Se", 0.989, 0.1214, 0.0008], ["Se", 0.9905, 0.1224, 0.13], ["W", 0.4909, 0.7892, 0.0656], ["Se", 0.1566, 0.4563, 0.9996], ["Se", 0.1576, 0.4557, 0.13], ["W", 0.4909, 0.2889, 0.065], ["Se", 0.1605, 0.9557, 0.0005], ["Se", 0.1563, 0.955, 0.1304], ["W", 0.657, 0.6216, 0.0646], ["Se", 0.3244, 0.2885, 0.9997], ["Se", 0.3239, 0.2889, 0.1296], ["W", 0.8226, 0.9545, 0.0653], ["Se", 0.4902, 0.6225, 0.9999], ["Se", 0.4903, 0.6211, 0.1299], ["W", 0.6579, 0.1227, 0.0656], ["Se", 0.3238, 0.7883, 0.0013], ["Se", 0.3234, 0.7876, 0.1309], ["W", 0.8228, 0.4553, 0.0643], ["Se", 0.4905, 0.1211, 0.0004], ["Se", 0.4913, 0.1231, 0.1307], ["W", 0.99, 0.7895, 0.0644], ["Se", 0.6562, 0.4549, 0.9992], ["Se", 0.6574, 0.4556, 0.1299], ["W", 0.9907, 0.2899, 0.0649], ["Se", 0.6569, 0.9563, 0.0005], ["Se", 0.6573, 0.9557, 0.1309], ["Ga", 0.9821, 0.4499, 0.8162], ["O", 0.6379, 0.5019, 0.3294], ["Ga", 0.5471, 0.3482, 0.37], ["O", 0.3884, 0.2101, 0.341], ["O", 0.0762, 0.4133, 0.5765], ["Ga", 0.8075, 0.7673, 0.6582], ["O", 0.839, 0.0345, 0.8602], ["O", 0.2753, 0.9088, 0.5072], ["O", 0.1878, 0.6989, 0.4247], ["Ga", 0.0183, 0.1057, 0.8825], ["O", 0.3151, 0.5531, 0.871], ["Ga", 0.9794, 0.7322, 0.589], ["O", 0.1861, 0.2184, 0.2626], ["Ga", 0.4286, 0.2752, 0.5824], ["O", 0.2561, 0.5826, 0.5135], ["O", 0.4386, 0.365, 0.6694], ["O", 0.1943, 0.3399, 0.7085], ["Ga", 0.5545, 0.7618, 0.7326], ["Ga", 0.9749, 0.5814, 0.7067], ["Ga", 0.0637, 0.3868, 0.3791], ["Ga", 0.2804, 0.8246, 0.7459], ["O", 0.7224, 0.0934, 0.6648], ["Ga", 0.6152, 0.0597, 0.7257], ["O", 0.6539, 0.599, 0.6456], ["Ga", 0.109, 0.7001, 0.3593], ["Ga", 0.0956, 0.4163, 0.4972], ["O", 0.95, 0.9279, 0.6874], ["Ga", 0.0807, 0.0493, 0.5887], ["O", 0.5552, 0.8068, 0.894], ["O", 0.4637, 0.6949, 0.3986], ["Ga", 0.537, 0.8811, 0.4122], ["O", 0.8986, 0.513, 0.7737], ["Ga", 0.4069, 0.9045, 0.6456], ["O", 0.728, 0.6442, 0.4911], ["O", 0.9717, 0.7042, 0.3248], ["O", 0.1846, 0.449, 0.4322], ["O", 0.802, 0.9367, 0.4926], ["O", 0.1005, 0.0414, 0.5161], ["O", 0.6908, 0.9992, 0.779], ["Ga", 0.2281, 0.5233, 0.7342], ["O", 0.2022, 0.8973, 0.3524], ["O", 0.506, 0.0062, 0.5865], ["Ga", 0.2736, 0.2971, 0.3236], ["O", 0.687, 0.2227, 0.7613], ["Ga", 0.741, 0.7894, 0.5323], ["O", 0.4524, 0.8273, 0.4754], ["O", 0.797, 0.2552, 0.5744], ["O", 0.8722, 0.2739, 0.8356], ["O", 0.0217, 0.9565, 0.9031], ["O", 0.3619, 0.3803, 0.8046], ["O", 0.7006, 0.3769, 0.4926], ["O", 0.5722, 0.0604, 0.8632], ["Ga", 0.0328, 0.7434, 0.8214], ["Ga", 0.0137, 0.4852, 0.2705], ["O", 0.0736, 0.169, 0.8095], ["O", 0.4765, 0.8654, 0.7089], ["O", 0.0097, 0.7956, 0.4439], ["O", 0.3478, 0.8329, 0.8818], ["Ga", 0.7078, 0.1489, 0.3673], ["O", 0.3417, 0.5218, 0.6174], ["O", 0.9488, 0.4423, 0.486], ["O", 0.0592, 0.6723, 0.5438], ["Ga", 0.8405, 0.0219, 0.6746], ["O", 0.7336, 0.7413, 0.3843], ["Ga", 0.2706, 0.0663, 0.4969], ["O", 0.2628, 0.069, 0.4257], ["O", 0.1242, 0.5643, 0.6911], ["Ga", 0.4655, 0.4422, 0.7361], ["Ga", 0.5225, 0.593, 0.5985], ["O", 0.5012, 0.0056, 0.3757], ["O", 0.2089, 0.0818, 0.7181], ["O", 0.1474, 0.2732, 0.9014], ["Ga", 0.1136, 0.1676, 0.7393], ["O", 0.386, 0.4684, 0.3389], ["Ga", 0.8219, 0.9259, 0.3666], ["O", 0.2568, 0.8784, 0.6813], ["Ga", 0.2804, 0.3542, 0.6476], ["Ga", 0.8063, 0.3826, 0.4341], ["Ga", 0.3665, 0.0485, 0.3718], ["Ga", 0.1246, 0.7502, 0.4823], ["Ga", 0.8811, 0.1322, 0.796], ["O", 0.8801, 0.7455, 0.8358], ["O", 0.5312, 0.4504, 0.4253], ["O", 0.5093, 0.4536, 0.5557], ["O", 0.5893, 0.2925, 0.608], ["Ga", 0.688, 0.2227, 0.834], ["Ga", 0.3138, 0.6388, 0.445], ["O", 0.9555, 0.7084, 0.6646], ["Ga", 0.5924, 0.4545, 0.4931], ["Ga", 0.9444, 0.2313, 0.5739], ["O", 0.3969, 0.1746, 0.87], ["Ga", 0.8236, 0.6822, 0.43], ["O", 0.7867, 0.4378, 0.688], ["O", 0.5798, 0.5378, 0.8651], ["O", 0.7129, 0.9928, 0.3918], ["Ga", 0.4964, 0.351, 0.8361], ["O", 0.4205, 0.2104, 0.5176], ["O", 0.0948, 0.2631, 0.3452], ["O", 0.6067, 0.7362, 0.8006], ["O", 0.6558, 0.5395, 0.7551], ["O", 0.0169, 0.3239, 0.2494], ["Ga", 0.4996, 0.6431, 0.8638], ["O", 0.8277, 0.541, 0.5849], ["Ga", 0.8388, 0.4223, 0.5422], ["Ga", 0.4076, 0.8758, 0.5365], ["O", 0.3276, 0.763, 0.5953], ["O", 0.4989, 0.0966, 0.6809], ["Ga", 0.3768, 0.9982, 0.8507], ["Ga", 0.1006, 0.8982, 0.6848], ["Ga", 0.6525, 0.9453, 0.8502], ["Ga", 0.7052, 0.3968, 0.7551], ["O", 0.2448, 0.2173, 0.6008], ["Ga", 0.2504, 0.664, 0.8503], ["O", 0.6696, 0.3719, 0.8367], ["Ga", 0.5407, 0.5844, 0.374], ["O", 0.5837, 0.7472, 0.5639], ["O", 0.1282, 0.4327, 0.7952], ["O", 0.4936, 0.2902, 0.7599], ["O", 0.1214, 0.9228, 0.6099], ["O", 0.1287, 0.6248, 0.231], ["Ga", 0.8154, 0.5428, 0.326], ["O", 0.6989, 0.8371, 0.6854], ["Ga", 0.6427, 0.1631, 0.618], ["O", 0.9529, 0.099, 0.6116], ["O", 0.984, 0.0087, 0.407], ["Ga", 0.39, 0.1267, 0.7276], ["O", 0.9381, 0.1387, 0.7278], ["O", 0.0908, 0.77, 0.753], ["O", 0.0696, 0.612, 0.8544], ["Ga", 0.2142, 0.3673, 0.8412], ["Ga", 0.9595, 0.1689, 0.2942], ["Ga", 0.232, 0.5801, 0.586], ["O", 0.8371, 0.4238, 0.2848], ["O", 0.8843, 0.9902, 0.3023], ["Ga", 0.9711, 0.0593, 0.4771], ["O", 0.8808, 0.2889, 0.3989], ["Ga", 0.711, 0.6475, 0.8133], ["O", 0.3835, 0.9973, 0.7778], ["O", 0.0044, 0.2238, 0.5055], ["O", 0.298, 0.6953, 0.7804], ["O", 0.8377, 0.5407, 0.402], ["O", 0.6491, 0.2702, 0.3889], ["Ga", 0.6962, 0.464, 0.6354], ["O", 0.8632, 0.8081, 0.5856], ["O", 0.1786, 0.9056, 0.8509], ["O", 0.4174, 0.5797, 0.7247], ["Ga", 0.0983, 0.9399, 0.3975], ["O", 0.0959, 0.5346, 0.3376], ["O", 0.7882, 0.1752, 0.3016], ["H", 0.1027, 0.3434, 0.2342], ["H", 0.2249, 0.1782, 0.2405], ["H", 0.7987, 0.2641, 0.2902], ["H", 0.0998, 0.6909, 0.2296], ["H", 0.432, 0.8346, 0.8946], ["H", 0.132, 0.9382, 0.8755], ["H", 0.946, 0.8785, 0.886], ["H", 0.328, 0.1677, 0.8939]]}, "definitions": "The barrier for holes is the channel's valence edge less the insulator's, and that for electrons is the insulator's conduction edge less the channel's. By our own rule, the glass's valence edge passes over one filled level for every 20 anions, which in oxides usually puts it 0.2 to 0.7 eV under the highest, and with nitrogen can put it further. Its conduction edge passes over up to as many empty levels that are spread over fewer than ten atoms.", "run_times": ["r²SCAN and HSE06 on the channel in our DFT code, 2 runs (3 to 12 atoms): 24 to 45 s each on 16 vCPUs (AMD EPYC, Intel Xeon).", "melt, quench and vibrations of the glass with PET-MAD, 6 runs (125 atoms): 2,142 to 2,286 s each on 4 vCPUs (AMD EPYC).", "r²SCAN relaxation of the glass in our DFT code, 6 runs (125 atoms): 135 to 645 s each on 16 vCPUs (AMD EPYC, Intel Xeon).", "levels of the glass in our DFT code, once with HSE06 and twice with dielectric-dependent PBE0, 6 runs (125 atoms): 434 to 827 s each on 16 vCPUs (AMD EPYC).", "melt and quench of the film with PET-MAD, 16 runs (157 atoms): 2,646 to 3,785 s each on 4 vCPUs (AMD EPYC).", "relaxation of the sheet on the film with PET-MAD and D3, 16 runs (193 atoms): 417 to 870 s each on 4 vCPUs (AMD EPYC).", "r²SCAN+rVV10 relaxation of the stack in our DFT code, 15 runs (193 atoms): 83 to 254 s each on 16 vCPUs (AMD EPYC, Intel Xeon).", "r²SCAN+rVV10 relaxation of the stack in our DFT code, with no result as it stopped with an error, 2 runs: 199 to 214 s each on 16 vCPUs (AMD EPYC)."]}